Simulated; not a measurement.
{"formula": "CaPt3P", "space_group": "P4/nmm", "property": "phonon-limited electrical resistivity", "method": {"name": "Harmonic phonons and their coupling to the electrons by linear response in PBEsol, with spin–orbit coupling, and then the Boltzmann equation, whose result our own script scales to the converged plasma energy", "program": "our DFT code", "known_error": "In our tests on 16 heavy metals it gave 0.6 to 1.3 times the measured resistivities, and typically 0.85 times."}, "notes": ["The mesh of phonons stands for a supercell 11 Å wide. The electrons' smearing of 0.4 eV, with which the phonons were calculated, can hide a weak charge-density wave. For the sums over the Fermi surface, the phonons and their coupling were interpolated onto a much denser mesh.", "The resistivity that is given without an axis is the inverse of the conductivity's mean over directions, the mean free path is a mean too, and the plasma energy a root mean square.", "In our tests on 19 superconductors, which were without spin–orbit coupling, λ in PBEsol missed the value inferred from experiment by a factor of 1.4 on average.", "It's in PBEsol since we don't run r²SCAN's linear response with spin–orbit coupling."], "caution": "Some of these results are doubtful; see the notes after them.", "structure": {"origin_choice": 2, "cell": {"a": 5.693, "c": 5.431}, "sites": [["Ca", "2a", 0.75, 0.25, 0], ["Pt", "2c", 0.25, 0.25, 0.1369], ["Pt", "4e", 0, 0, 0.5], ["P", "2c", 0.25, 0.25, 0.7317]], "relaxed_in": "r²SCAN", "starting_structure": "a calculated one from the Materials Cloud three-dimensional crystals database, as copied in the data set Massive Atomic Diversity"}, "values": {"resistivity_300K_microohm_cm": 68, "resistivity_by_axis_300K_microohm_cm": {"a": 84, "c": 50}, "resistivity_rise_300K_percent_per_K": 0.35, "resistivity_77K_microohm_cm": 14, "resistivity_of_8nm_wire_along_best_of_three_axes_300K_microohm_cm": 65, "current_weighted_mean_free_path_300K_nm": 3.5, "drude_lifetime_300K_fs": 6.0, "electronic_thermal_conductivity_by_wiedemann_franz_300K_W_per_m_K": 11, "plasma_energy_eV": 3.5, "plasma_energy_by_axis_eV": {"a": 3.1, "c": 4.1}, "root_mean_square_fermi_speed_1e6_m_per_s": 0.42, "states_of_both_spins_at_fermi_level_per_eV_per_atom": 0.45, "electron_phonon_coupling_lambda": 0.82, "transport_electron_phonon_coupling": 0.72, "phonon_energy_below_which_half_of_the_transport_coupling_lies_meV": 9.1, "phonon_energy_below_which_half_of_the_resistivity_at_77K_lies_meV": 8.5}, "ground_state": {"method": "r²SCAN", "program": "our DFT code", "energy_above_hull_meV_per_atom": 0, "magnetic_order": "none"}, "notes_on_the_results": {"notes": ["The values aren't for the structure given, but for the one to which it relaxes again in PBEsol without spin–orbit coupling, where its volume is 1.9% smaller.", "In μΩ cm, the resistivity is 1207 times the transport coupling, λ_tr, over the square of the plasma energy in eV, times 0.97 for how fully 300 K excites the phonons, and times 0.96 for the rest: the current favours the states that scatter least, and the bands change within kT of the Fermi level. The rise with temperature and the value at 77 K are by Ziman's formula, which at 77 K lay 10 to 80% above the full Boltzmann equation in our tests.", "The wire is a square one along c, the best of three directions at right angles, whose walls scatter every electron diffusely. Wires in other directions may differ: in our two tests on cubic metals, they gave up to 7% more in NiAl, and about twice as much in ReO₃.", "The mean free path isn't scaled to the converged plasma energy, and its convergence with the mesh for the Fermi surface wasn't checked. With an eighth of the points on the mesh for the Fermi surface, the resistivity comes out 1% lower, and changes by up to 2% along single directions, and the wire's differs by 3%. The full mesh's density of states is within 3% of the converged one. The phonons' own mesh wasn't refined. At q = (0.5, 0, 0) and q = (0.5, 0, 0.5) in the reciprocal axes of the cell that is given, where a distortion would double the primitive cell, the phonons are merely interpolated, so an instability there could be missed.", "The remaining notes are on the crystal's structure and ground state.", "An estimate puts this formula's other structure higher. It rests on a stored DFT result in VASP's r²SCAN, shifted by a fit to the scale of our DFT code's r²SCAN. Only the shift depends on a structure that a learned potential relaxed."]}, "run_times": {"this_property": ["Our DFT code, PBEsol single point, 2 runs (10 atoms): 5 s (48 k-points) and 13 s (500 k-points) on 4 vCPUs (AMD EPYC).", "Our DFT code, PBEsol relaxation (10 atoms, 250 k-points, 5 steps): 17 s on 4 vCPUs (AMD EPYC).", "Our DFT code, PBEsol+SOC DFPT electron–phonon coupling with its ground state, Boltzmann resistivity and Eliashberg equations (10 atoms, 216 k-points, 8-point q-mesh, 4,096-point fine k- and q-mesh): 1.8 h on 60 vCPUs (Intel Xeon).", "Together these used 107 vCPU-hours."]}}